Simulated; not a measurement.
{"formula": "Tl3Fe2S4", "space_group": "Pnma", "property": "refractive index and optical absorption", "method": {"name": "r²SCAN by independent particles, moved to HSE06's gap, without excitons, local fields, phonons or spin–orbit coupling", "program": "dft", "known_error": "We have no test on magnets, and in our tests on 54 other crystals with direct gaps over 1.2 eV, it missed the refractive index measured below the gap by 3% on average."}, "notes": ["In a magnet one shift for all transitions is crude, and those within an ion's own shell, which colour many such crystals, are missing. If p, d or f levels of Tl form a band edge, spin–orbit coupling mixes them, which can brighten a weak or forbidden transition, though not one that parity forbids, and can shrink the spread between polarisations.", "HSE06 can open a false gap in a magnetic chalcogenide, pnictide or intermetallic compound of V, Cr, Fe, Co or Ni that is really a metal, or make a real gap far too wide: in one of our tests three times the measured one.", "The onsets share the error of HSE06's gap. In our tests on 44 magnetic insulators of 3d metals, HSE06 missed the measured gap, mostly an edge of absorption, by 0.7 eV on average, and was usually too wide.", "The remaining notes are on the crystal's structure and ground state.", "r²SCAN can choose the wrong magnetic order, or give one to a crystal that really has none."], "caution": "Some of these results are doubtful; see the notes after them.", "structure": {"cell": {"a": 7.501, "b": 10.728, "c": 11.252}, "sites": [["Tl", "4c", 0.0948, 0.25, 0.2235], ["Tl", "8d", 0.0376, 0.0799, 0.8627], ["Fe", "8d", 0.0314, 0.1269, 0.5306], ["S", "4c", 0.2655, 0.25, 0.4693], ["S", "4c", 0.3747, 0.25, 0.8349], ["S", "8d", 0.1332, 0.5504, 0.6209]], "relaxed_in": "r²SCAN", "starting_structure": "a measured one from the Crystallography Open Database"}, "values": {"refractive_index_at_long_wavelengths": 2.75, "electronic_permittivity": 7.56, "refractive_index_at_589_nm": 3.21, "refractive_index_at_589_nm_by_polarisation": {"along a": 3.04, "along b": 3.47, "along c": 3.1}, "birefringence_at_long_wavelengths": 0.231, "birefringence_at_589_nm": 0.43, "abbe_number": null, "onset_of_direct_absorption_at_1_per_μm_eV": 2.2, "onset_above_band_gap_eV": 0.26, "onset_of_direct_absorption_at_10_per_μm_eV": 2.47, "direct_absorption_at_589_nm_per_μm": 0, "efficiency_of_an_ideal_solar_cell_0.5_μm_thick_by_direct_absorption_percent": 15.7}, "ground_state": {"method": "r²SCAN", "program": "dft", "energy_above_hull_meV_per_atom": 0, "magnetic_order": "antiferromagnetic"}, "notes_on_the_results": {"notes": ["Every transition is moved up by 0.99 eV, which makes the least direct gap 2.11 eV, as in HSE06. The band gap in HSE06 is 1.94 eV, and without phonons nothing is absorbed between the two.", "The transition across r²SCAN's least direct gap, at Γ, is weak: its Kane energy 2|p|²/m is 0.03 eV, as a mean over polarisations (0.00 along a, 0.00 along b and 0.09 along c). The first transition at that point whose mean Kane energy is 1 eV or more lies 1.64 eV higher.", "Some polarisation reaches 1 per μm at 2.17 eV, and at 2.26 eV all of them do, a spread of 0.09 eV. By axis, it is first reached at 2.18 eV along a, 2.26 eV along b and 2.17 eV along c. In between, the strongest absorption falls back to 1.4 per μm, at 2.25 eV.", "Up to 9 eV, the mean ε₂, smoothed by 0.1 eV, has a peak of 8.8 at 4.7 eV.", "The mean index rises by 0.6231 from 656 to 486 nm, for an Abbe number of 3.6, which doesn't count, since the crystal absorbs at or near those wavelengths.", "Sunlight (AM1.5G) offers 16.0 mA/cm² above the band gap of 1.94 eV, of which a film 500 nm thick on a mirror, with no reflection at its front, absorbs 10.5 by direct transitions. With only the radiative loss of a perfect absorber with that gap, a film's efficiency would be 15.7%.", "Spin–orbit coupling, which is left out, narrows the band gap by an estimated 0.05 eV, and may move the onsets by as much. The absorption at 589 nm could then be much stronger.", "The remaining notes are on the crystal's structure and ground state.", "Without a U, the gap in r²SCAN of a compound with moments on an open d shell can be several times too narrow."]}, "run_times": {"this_property": ["HSE06 single point with band energies (36 atoms, 12 k-points, bands at 7 k-points, spin-polarised): 2.8 min on 32 vCPUs (Intel Xeon).", "r²SCAN single point with independent-particle optics (36 atoms, 54 k-points, 394 bands, k·p interpolation between the k-points, spin-polarised): 4.4 min on 16 vCPUs (AMD EPYC).", "r²SCAN single point with independent-particle optics (36 atoms, 54 k-points, 1 k-point for the optics, 93 empty bands, spin-polarised): 3.6 min on 16 vCPUs (AMD EPYC).", "Together these used 3.6 vCPU-hours."]}}